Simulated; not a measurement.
{"series": "Responses to fields and strains: ZnO with n Sn on cation sites and n cation vacancies, in a cell of 48 formula units, stress-free", "what_changes": "the number n", "about": "These values are gathered from the members' own records, and the series may have further members that aren't given here. A pair of members is compared in the methods that have both. The methods disagree on it if two put it in opposite orders, each by more than any stated margin, and it's otherwise too close to tell if one is within that margin. Signs are counted likewise. A percentage is null where the mean size is within the margin. Agreement between methods doesn't show that they're right.", "quantities": [{"quantity": "the wurtzite phase's static permittivity along c", "methods_and_checks": ["DFT, for one domain at 0 K, from structures that the learned potential PET-MAD proposed. Each functional has its own relaxations. Against measurements, the static permittivity of stress-free cells in r²SCAN+rVV10 had errors of +12 to +18% (2 values) in ZnO and its alloys."], "members": [{"member": "n = 0 (Zn48O48)", "r²SCAN+rVV10": 9.52, "r²SCAN": 9.65, "PBEsol": 10.86, "LDA": 10.11, "HSE06": 9.04}, {"member": "n = 1 (Zn46SnO48)", "note": "Its own record lists a doubt. In PBEsol and LDA the wurtzite phase's gap is under 0.6 eV, where a functional's error in the gap can weigh heavily on the responses.", "r²SCAN+rVV10": 9.99, "r²SCAN": 10.05, "PBEsol": 11.21, "LDA": 10.5, "HSE06": 9.4}, {"member": "n = 2 (Zn44Sn2O48)", "note": "Its own record lists a doubt. In PBEsol and LDA the wurtzite phase's gap is under 0.6 eV, where a functional's error in the gap can weigh heavily on the responses.", "r²SCAN+rVV10": 11.47, "r²SCAN": 12.22, "PBEsol": 14.13, "LDA": 12.24, "HSE06": 10.04}], "agreement": {"margin": 0.05, "all methods": {"on_each_member's_sign": {"agree": 3, "disagree": 0}, "on_each_pair's_order": {"agree": 3, "disagree": 0}}, "r²SCAN against r²SCAN+rVV10": {"on_each_member's_sign": {"agree": 3, "disagree": 0}, "on_each_pair's_order": {"agree": 3, "disagree": 0}, "mean_difference": 0.313, "mean_absolute_difference_as_percent_of_the_mean_size": 3.0, "mean_absolute_difference_in_changes_between_members_as_percent_of_their_mean_size": 35.4}, "PBEsol against r²SCAN+rVV10": {"on_each_member's_sign": {"agree": 3, "disagree": 0}, "on_each_pair's_order": {"agree": 3, "disagree": 0}, "mean_difference": 1.74, "mean_absolute_difference_as_percent_of_the_mean_size": 16.8, "mean_absolute_difference_in_changes_between_members_as_percent_of_their_mean_size": 73.8}, "LDA against r²SCAN+rVV10": {"on_each_member's_sign": {"agree": 3, "disagree": 0}, "on_each_pair's_order": {"agree": 3, "disagree": 0}, "mean_difference": 0.623, "mean_absolute_difference_as_percent_of_the_mean_size": 6.0, "mean_absolute_difference_in_changes_between_members_as_percent_of_their_mean_size": 13.3}, "HSE06 against r²SCAN+rVV10": {"on_each_member's_sign": {"agree": 3, "disagree": 0}, "on_each_pair's_order": {"agree": 3, "disagree": 0}, "mean_difference": -0.833, "mean_absolute_difference_as_percent_of_the_mean_size": 8.1, "mean_absolute_difference_in_changes_between_members_as_percent_of_their_mean_size": 48.7}}}, {"quantity": "the wurtzite phase's e33, in C/m²", "methods_and_checks": ["DFT, for one domain at 0 K, from structures that the learned potential PET-MAD proposed. Each functional has its own relaxations. Against measurements, the constants e of stress-free cells in r²SCAN+rVV10 had errors of +9 to +43% (3 values) in ZnO and its alloys."], "members": [{"member": "n = 0 (Zn48O48)", "r²SCAN+rVV10": 1.33, "r²SCAN": 1.26, "PBEsol": 1.25, "LDA": 1.32, "HSE06": 1.16}, {"member": "n = 1 (Zn46SnO48)", "note": "Its own record lists a doubt. In PBEsol and LDA the wurtzite phase's gap is under 0.6 eV, where a functional's error in the gap can weigh heavily on the responses.", "r²SCAN+rVV10": 1.51, "r²SCAN": 1.41, "PBEsol": 1.37, "LDA": 1.46, "HSE06": 1.29}, {"member": "n = 2 (Zn44Sn2O48)", "note": "Its own record lists a doubt. In PBEsol and LDA the wurtzite phase's gap is under 0.6 eV, where a functional's error in the gap can weigh heavily on the responses.", "r²SCAN+rVV10": 1.79, "r²SCAN": 1.81, "PBEsol": 2.04, "LDA": 1.84, "HSE06": 1.78}], "agreement": {"margin": 0.015, "all methods": {"on_each_member's_sign": {"agree": 3, "disagree": 0}, "on_each_pair's_order": {"agree": 3, "disagree": 0}}, "r²SCAN against r²SCAN+rVV10": {"on_each_member's_sign": {"agree": 3, "disagree": 0}, "on_each_pair's_order": {"agree": 3, "disagree": 0}, "mean_difference": -0.05, "mean_absolute_difference_as_percent_of_the_mean_size": 4.1, "mean_absolute_difference_in_changes_between_members_as_percent_of_their_mean_size": 26.1}, "PBEsol against r²SCAN+rVV10": {"on_each_member's_sign": {"agree": 3, "disagree": 0}, "on_each_pair's_order": {"agree": 3, "disagree": 0}, "mean_difference": 0.01, "mean_absolute_difference_as_percent_of_the_mean_size": 10.2, "mean_absolute_difference_in_changes_between_members_as_percent_of_their_mean_size": 84.8}, "LDA against r²SCAN+rVV10": {"on_each_member's_sign": {"agree": 3, "disagree": 0}, "on_each_pair's_order": {"agree": 3, "disagree": 0}, "mean_difference": -0.00333, "mean_absolute_difference_as_percent_of_the_mean_size": 2.4, "mean_absolute_difference_in_changes_between_members_as_percent_of_their_mean_size": 21.7}, "HSE06 against r²SCAN+rVV10": {"on_each_member's_sign": {"agree": 3, "disagree": 0}, "on_each_pair's_order": {"agree": 3, "disagree": 0}, "mean_difference": -0.133, "mean_absolute_difference_as_percent_of_the_mean_size": 8.6, "mean_absolute_difference_in_changes_between_members_as_percent_of_their_mean_size": 45.7}}}, {"quantity": "the wurtzite phase's d33 with its plane clamped, in pm/V", "methods_and_checks": ["DFT, for one domain at 0 K, from structures that the learned potential PET-MAD proposed. Each functional has its own relaxations. Against measurements, the constants d of stress-free cells in r²SCAN+rVV10 had errors of +71 to +122% (2 values) in ZnO and its alloys."], "members": [{"member": "n = 0 (Zn48O48)", "r²SCAN+rVV10": 5.95, "r²SCAN": 5.71, "PBEsol": 5.75, "LDA": 5.51, "HSE06": 5.3}, {"member": "n = 1 (Zn46SnO48)", "note": "Its own record lists a doubt. In PBEsol and LDA the wurtzite phase's gap is under 0.6 eV, where a functional's error in the gap can weigh heavily on the responses.", "r²SCAN+rVV10": 7.98, "r²SCAN": 7.41, "PBEsol": 7.27, "LDA": 7.07, "HSE06": 6.71}, {"member": "n = 2 (Zn44Sn2O48)", "note": "Its own record lists a doubt. In PBEsol and LDA the wurtzite phase's gap is under 0.6 eV, where a functional's error in the gap can weigh heavily on the responses.", "r²SCAN+rVV10": 10.87, "r²SCAN": 11.06, "PBEsol": 13.19, "LDA": 10.35, "HSE06": 12.49}], "agreement": {"margin": 0.05, "all methods": {"on_each_member's_sign": {"agree": 3, "disagree": 0}, "on_each_pair's_order": {"agree": 3, "disagree": 0}}, "r²SCAN against r²SCAN+rVV10": {"on_each_member's_sign": {"agree": 3, "disagree": 0}, "on_each_pair's_order": {"agree": 3, "disagree": 0}, "mean_difference": -0.207, "mean_absolute_difference_as_percent_of_the_mean_size": 4.0, "mean_absolute_difference_in_changes_between_members_as_percent_of_their_mean_size": 15.4}, "PBEsol against r²SCAN+rVV10": {"on_each_member's_sign": {"agree": 3, "disagree": 0}, "on_each_pair's_order": {"agree": 3, "disagree": 0}, "mean_difference": 0.47, "mean_absolute_difference_as_percent_of_the_mean_size": 13.0, "mean_absolute_difference_in_changes_between_members_as_percent_of_their_mean_size": 61.6}, "LDA against r²SCAN+rVV10": {"on_each_member's_sign": {"agree": 3, "disagree": 0}, "on_each_pair's_order": {"agree": 3, "disagree": 0}, "mean_difference": -0.623, "mean_absolute_difference_as_percent_of_the_mean_size": 7.5, "mean_absolute_difference_in_changes_between_members_as_percent_of_their_mean_size": 9.6}, "HSE06 against r²SCAN+rVV10": {"on_each_member's_sign": {"agree": 3, "disagree": 0}, "on_each_pair's_order": {"agree": 3, "disagree": 0}, "mean_difference": -0.1, "mean_absolute_difference_as_percent_of_the_mean_size": 14.3, "mean_absolute_difference_in_changes_between_members_as_percent_of_their_mean_size": 58.7}}}, {"quantity": "the wurtzite phase's thickness coupling kt², in %", "methods_and_checks": ["DFT, for one domain at 0 K, from structures that the learned potential PET-MAD proposed. Each functional has its own relaxations. This quantity wasn't checked against measurements in ZnO."], "members": [{"member": "n = 0 (Zn48O48)", "r²SCAN+rVV10": 8.6, "r²SCAN": 7.8, "PBEsol": 6.9, "LDA": 7.5, "HSE06": 7.1}, {"member": "n = 1 (Zn46SnO48)", "note": "Its own record lists a doubt. In PBEsol and LDA the wurtzite phase's gap is under 0.6 eV, where a functional's error in the gap can weigh heavily on the responses.", "r²SCAN+rVV10": 12.0, "r²SCAN": 10.5, "PBEsol": 9.1, "LDA": 10.0, "HSE06": 9.4}, {"member": "n = 2 (Zn44Sn2O48)", "note": "Its own record lists a doubt. In PBEsol and LDA the wurtzite phase's gap is under 0.6 eV, where a functional's error in the gap can weigh heavily on the responses.", "r²SCAN+rVV10": 16.1, "r²SCAN": 15.6, "PBEsol": 17.7, "LDA": 14.9, "HSE06": 20.0}], "agreement": {"margin": 0.15, "all methods": {"on_each_member's_sign": {"agree": 3, "disagree": 0}, "on_each_pair's_order": {"agree": 3, "disagree": 0}}, "r²SCAN against r²SCAN+rVV10": {"on_each_member's_sign": {"agree": 3, "disagree": 0}, "on_each_pair's_order": {"agree": 3, "disagree": 0}, "mean_difference": -0.933, "mean_absolute_difference_as_percent_of_the_mean_size": 7.6, "mean_absolute_difference_in_changes_between_members_as_percent_of_their_mean_size": 13.3}, "PBEsol against r²SCAN+rVV10": {"on_each_member's_sign": {"agree": 3, "disagree": 0}, "on_each_pair's_order": {"agree": 3, "disagree": 0}, "mean_difference": -1.0, "mean_absolute_difference_as_percent_of_the_mean_size": 16.9, "mean_absolute_difference_in_changes_between_members_as_percent_of_their_mean_size": 60.0}, "LDA against r²SCAN+rVV10": {"on_each_member's_sign": {"agree": 3, "disagree": 0}, "on_each_pair's_order": {"agree": 3, "disagree": 0}, "mean_difference": -1.43, "mean_absolute_difference_as_percent_of_the_mean_size": 11.7, "mean_absolute_difference_in_changes_between_members_as_percent_of_their_mean_size": 12.0}, "HSE06 against r²SCAN+rVV10": {"on_each_member's_sign": {"agree": 3, "disagree": 0}, "on_each_pair's_order": {"agree": 3, "disagree": 0}, "mean_difference": -0.0667, "mean_absolute_difference_as_percent_of_the_mean_size": 21.8, "mean_absolute_difference_in_changes_between_members_as_percent_of_their_mean_size": 86.7}}}, {"quantity": "the wurtzite phase's C33, in GPa", "methods_and_checks": ["DFT, for one domain at 0 K, from structures that the learned potential PET-MAD proposed. Each functional has its own relaxations. Against measurements, the stiffness of stress-free cells in r²SCAN+rVV10 had errors of −19 to +14% (5 values) in ZnO and its alloys."], "members": [{"member": "n = 0 (Zn48O48)", "r²SCAN+rVV10": 223.0, "r²SCAN": 221.0, "PBEsol": 217.0, "LDA": 239.0, "HSE06": 219.0}, {"member": "n = 1 (Zn46SnO48)", "note": "Its own record lists a doubt. In PBEsol and LDA the wurtzite phase's gap is under 0.6 eV, where a functional's error in the gap can weigh heavily on the responses.", "r²SCAN+rVV10": 189.0, "r²SCAN": 191.0, "PBEsol": 189.0, "LDA": 206.0, "HSE06": 192.0}, {"member": "n = 2 (Zn44Sn2O48)", "note": "Its own record lists a doubt. In PBEsol and LDA the wurtzite phase's gap is under 0.6 eV, where a functional's error in the gap can weigh heavily on the responses.", "r²SCAN+rVV10": 164.0, "r²SCAN": 164.0, "PBEsol": 154.0, "LDA": 178.0, "HSE06": 143.0}], "agreement": {"margin": 1.5, "all methods": {"on_each_member's_sign": {"agree": 3, "disagree": 0}, "on_each_pair's_order": {"agree": 3, "disagree": 0}}, "r²SCAN against r²SCAN+rVV10": {"on_each_member's_sign": {"agree": 3, "disagree": 0}, "on_each_pair's_order": {"agree": 3, "disagree": 0}, "mean_difference": 0.0, "mean_absolute_difference_as_percent_of_the_mean_size": 0.7, "mean_absolute_difference_in_changes_between_members_as_percent_of_their_mean_size": 6.8}, "PBEsol against r²SCAN+rVV10": {"on_each_member's_sign": {"agree": 3, "disagree": 0}, "on_each_pair's_order": {"agree": 3, "disagree": 0}, "mean_difference": -5.33, "mean_absolute_difference_as_percent_of_the_mean_size": 2.8, "mean_absolute_difference_in_changes_between_members_as_percent_of_their_mean_size": 16.9}, "LDA against r²SCAN+rVV10": {"on_each_member's_sign": {"agree": 3, "disagree": 0}, "on_each_pair's_order": {"agree": 3, "disagree": 0}, "mean_difference": 15.7, "mean_absolute_difference_as_percent_of_the_mean_size": 8.2, "mean_absolute_difference_in_changes_between_members_as_percent_of_their_mean_size": 5.1}, "HSE06 against r²SCAN+rVV10": {"on_each_member's_sign": {"agree": 3, "disagree": 0}, "on_each_pair's_order": {"agree": 3, "disagree": 0}, "mean_difference": -7.33, "mean_absolute_difference_as_percent_of_the_mean_size": 4.9, "mean_absolute_difference_in_changes_between_members_as_percent_of_their_mean_size": 40.7}}}]}